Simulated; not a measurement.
{"material": "amorphous Al₆₇La₂₆Si₇ oxide", "family": "silicate glasses and oxynitrides", "design": {"base": "Al", "second": "Si", "second_percent": 7, "third": "La", "third_percent": 26, "fourth": null, "fourth_percent": 0, "nitrogen": 0}, "nominal_atomic_percent": {"Al": 26.43, "La": 10.26, "O": 60.55, "Si": 2.76}, "method": "One cell of this glass, which learned potentials quenched from the melt and DFT then relaxed. One cell's values scatter about the glass's. Springs kept the hot anions from pairing. So fast a quench leaves more disorder than a real glass has, and the composition may really crystallise or unmix. VASP then calculated the cells in r²SCAN+rVV10 at one k-point, without spin. A cell counts as relaxed if no force is over 0.15 eV/Å. A learned potential proposes how the ions follow a strain or a field, and directions in which it slides are pinned. That can leave one cell's modulus a fifth too high. The moduli are Voigt's averages, an upper bound. Neighbours are counted within 1.32 times the cation's usual distance to its three nearest anions, and their means are over the cations. The mean bond length averages each kind of bond's median. The formation energy is from the elements' crystals and molecules, whose runs had their own cutoff and k-meshes, with no correction. The electrons' responses are plain r²SCAN's. The spectrum is of independent electrons on a finer mesh, with the empty bands raised by HSE06's shift. Tauc's line is fitted where α is 30,000 to 200,000 per cm, and no gap is given where it ends well below the cells' lowest transitions. The index is at 633 nm, from ε∞ in a finite field, with that spectrum's dispersion.", "check_against_measurements": {"summary": "Against measurements on dense films and bulk glasses of oxides and oxynitrides, this method's mean error, and its root-mean-square error in a change, were: density 1% low and 5% (45 cases); Young's modulus 18% low and 21% (29 cases); index 1% high and 3% (34 cases); dielectric constant κ 3% low and 37% (76 cases); Tauc gap 13% low and 23% (31 cases, and 1 with no value). Over amorphous materials of all sorts, they were 1% high and 2% for 50 bond lengths, and 1% high and 13% for 53 coordination numbers. No formation energy or thermal conductivity was compared.", "properties": {"density": {"bar": "met", "least_change_taken_as_resolved": "12%"}, "Young's modulus": {"bar": "missed, with an error in a change of 21% (23% among films), against a bar of 11% and 64% for predicting no change", "least_change_taken_as_resolved": "26%"}, "refractive index": {"bar": "missed, with an error in a change of 4.1% among films, against a bar of 3.5% and 19% for predicting no change", "least_change_taken_as_resolved": "7%"}, "dielectric constant κ": {"bar": "missed, with an error in a change of 37% (45% among films), against a bar of 15% and 90% for predicting no change", "least_change_taken_as_resolved": "45%"}, "Tauc gap": {"bar": "missed, with an error in a change of 23%, against a bar of 9% and 39% for predicting no change", "least_change_taken_as_resolved": "26%"}, "mean bond length": {"bar": "missed, with an error in a change of 2.7% among films, against a bar of 2% and 22% for predicting no change", "least_change_taken_as_resolved": "4%"}, "mean coordination number": {"bar": "missed, with an error in a change of 13% (15% among films), against a bar of 10% and 69% for predicting no change", "least_change_taken_as_resolved": "17%"}}}, "atoms_in_the_cell": {"Al": 26, "La": 10, "O": 60, "Si": 3}, "density_g_per_cm3": 4.173, "youngs_modulus_gpa": 114.003, "mean_coordination": 5.077, "mean_bond_length_angstrom": 2.061, "formation_energy_ev_per_atom": -3.359, "bulk_modulus_gpa": 82.933, "shear_modulus_gpa": 44.852, "failures": [], "structure_from_the_learned_potential": {"cubic_cell_side_angstrom": 10.753, "positions_angstrom": {"Al": [[7.169, 5.607, 0.304], [7.107, 0.46, 5.671], [7.818, 9.69, 2.93], [6.117, 3.53, 2.359], [3.423, 3.655, 7.047], [3.393, 8.93, 0.414], [2.162, 7.938, 8.803], [3.052, 5.549, 9.532], [3.985, 0.064, 4.656], [1.732, 10.747, 2.241], [6.724, 5.534, 3.765], [1.238, 2.358, 9.128], [1.319, 2.764, 1.359], [3.268, 6.735, 6.857], [2.08, 9.872, 7.017], [6.638, 8.968, 10.679], [5.511, 3.669, 8.85], [7.064, 0.849, 8.856], [3.391, 4.612, 1.807], [9.707, 3.734, 0.045], [5.546, 2.801, 5.411], [2.594, 3.843, 4.226], [5.592, 7.871, 2.031], [8.544, 2.715, 6.974], [9.975, 0.559, 7.513], [5.865, 8.347, 4.914]], "La": [[9.582, 8.452, 5.891], [0.272, 4.755, 7.128], [5.069, 9.17, 7.857], [0.049, 1.333, 4.627], [4.426, 1.438, 0.44], [9.968, 5.05, 3.678], [7.171, 5.971, 7.274], [2.792, 7.615, 3.904], [9.899, 10.699, 10.748], [0.313, 6.426, 0.209]], "O": [[0.602, 1.284, 1.911], [0.53, 9.475, 1.797], [3.669, 2.997, 5.338], [9.485, 8.281, 10.447], [1.476, 6.179, 8.88], [7.272, 2.3, 5.847], [4.809, 3.727, 1.255], [6.459, 0.113, 7.359], [6.428, 7.169, 0.629], [0.652, 8.879, 4.273], [8.536, 1.582, 8.344], [6.58, 9.327, 1.754], [2.22, 2.316, 10.637], [7.392, 10.562, 10.24], [4.535, 9.237, 4.049], [2.009, 2.818, 7.647], [9.079, 8.448, 3.104], [9.291, 7.093, 7.964], [0.044, 3.654, 9.448], [3.553, 10.378, 6.289], [3.807, 6.945, 8.581], [5.981, 7.107, 3.565], [2.697, 9.639, 8.649], [4.487, 7.387, 5.842], [7.967, 5.675, 4.894], [5.428, 1.081, 4.853], [3.816, 4.133, 8.914], [6.744, 1.973, 2.011], [1.991, 8.095, 10.538], [7.061, 9.765, 4.483], [2.452, 0.349, 3.785], [9.034, 2.726, 3.315], [10.21, 2.295, 6.6], [0.458, 6.946, 2.524], [3.878, 7.883, 1.767], [8.876, 5.279, 0.067], [9.376, 9.674, 8.272], [7.092, 4.979, 2.059], [10.626, 6.318, 5.425], [7.201, 8.177, 9.111], [3.014, 10.503, 1.101], [0.164, 4.089, 1.34], [3.207, 5.353, 3.41], [2.726, 5.181, 6.423], [0.898, 3.652, 4.619], [6.458, 4.912, 9.589], [5.796, 2.017, 9.379], [8.741, 0.297, 2.345], [8.91, 0.162, 5.885], [8.665, 4.369, 7.39], [0.566, 10.516, 6.537], [8.932, 2.262, 0.621], [2.608, 3.137, 2.493], [4.912, 9.353, 10.31], [2.696, 5.421, 0.465], [5.352, 3.713, 7.046], [5.835, 3.991, 4.035], [0.291, 0.886, 9.019], [6.911, 8.071, 6.327], [1.97, 7.994, 6.923]], "Si": [[8.384, 1.874, 2.127], [8.836, 8.296, 8.952], [10.688, 8.441, 2.901]]}}, "structure_relaxed_by_dft": {"cubic_cell_side_angstrom": 10.765, "positions_angstrom": {"Al": [[7.168, 5.614, 0.298], [7.115, 0.46, 5.676], [7.819, 9.703, 2.939], [6.12, 3.541, 2.365], [3.437, 3.649, 7.053], [3.392, 8.94, 0.414], [2.168, 7.944, 8.808], [3.068, 5.554, 9.542], [3.984, 0.071, 4.67], [1.735, 10.764, 2.243], [6.726, 5.549, 3.768], [1.231, 2.363, 9.136], [1.313, 2.78, 1.371], [3.28, 6.729, 6.866], [2.088, 9.887, 7.031], [6.642, 8.968, 10.687], [5.522, 3.667, 8.852], [7.072, 0.84, 8.868], [3.388, 4.637, 1.82], [9.703, 3.738, 0.039], [5.56, 2.801, 5.409], [2.597, 3.858, 4.243], [5.587, 7.875, 2.03], [8.556, 2.711, 6.975], [9.984, 0.552, 7.521], [5.871, 8.351, 4.918]], "La": [[9.602, 8.462, 5.893], [0.287, 4.754, 7.125], [5.08, 9.167, 7.865], [0.059, 1.331, 4.635], [4.409, 1.465, 0.427], [9.974, 5.053, 3.688], [7.194, 5.978, 7.282], [2.788, 7.647, 3.939], [9.907, 10.705, 10.755], [0.317, 6.422, 0.193]], "O": [[0.606, 1.292, 1.922], [0.533, 9.491, 1.796], [3.679, 2.997, 5.34], [9.5, 8.288, 10.458], [1.491, 6.177, 8.873], [7.285, 2.299, 5.849], [4.805, 3.742, 1.269], [6.467, 0.105, 7.367], [6.41, 7.168, 0.622], [0.657, 8.893, 4.271], [8.539, 1.577, 8.342], [6.595, 9.32, 1.753], [2.206, 2.328, 10.653], [7.409, 10.552, 10.24], [4.539, 9.252, 4.073], [2.025, 2.809, 7.659], [9.087, 8.47, 3.122], [9.31, 7.099, 7.971], [0.033, 3.655, 9.452], [3.562, 10.388, 6.302], [3.816, 6.948, 8.588], [5.991, 7.123, 3.564], [2.692, 9.649, 8.665], [4.497, 7.387, 5.851], [7.974, 5.702, 4.896], [5.435, 1.079, 4.856], [3.831, 4.14, 8.912], [6.756, 1.986, 2.026], [1.996, 8.094, 10.546], [7.066, 9.769, 4.497], [2.451, 0.352, 3.796], [9.058, 2.734, 3.321], [10.227, 2.289, 6.617], [0.424, 6.948, 2.511], [3.87, 7.909, 1.783], [8.875, 5.284, 0.065], [9.385, 9.682, 8.273], [7.096, 4.994, 2.062], [10.642, 6.333, 5.424], [7.212, 8.172, 9.124], [3.022, 10.518, 1.104], [0.153, 4.103, 1.334], [3.197, 5.377, 3.427], [2.739, 5.176, 6.426], [0.895, 3.666, 4.635], [6.466, 4.915, 9.591], [5.806, 2.012, 9.387], [8.752, 0.298, 2.362], [8.925, 0.161, 5.883], [8.689, 4.371, 7.371], [0.564, 10.51, 6.549], [8.943, 2.261, 0.622], [2.597, 3.163, 2.506], [4.913, 9.346, 10.316], [2.7, 5.426, 0.461], [5.367, 3.701, 7.049], [5.85, 4.0, 4.046], [0.285, 0.887, 9.028], [6.898, 8.082, 6.354], [1.998, 8.005, 6.922]], "Si": [[8.397, 1.877, 2.133], [8.848, 8.305, 8.961], [10.694, 8.453, 2.895]]}}, "run_times": ["melt and quench on the learned potential PET-MAD-S 1.6 (with VASP's single points, to correct its pressure), 6 runs (99 to 101 atoms): 3,152 to 4,025 s each on 4 vCPUs (Intel Xeon).", "r²SCAN+rVV10 relaxation in VASP, 6 runs (99 to 101 atoms): 250 to 1,156 s each on 16 vCPUs (AMD EPYC, Intel Xeon).", "r²SCAN response to a field in VASP, 4 runs (99 to 101 atoms): 849 to 3,050 s each on 16 vCPUs (AMD EPYC, Intel Xeon).", "r²SCAN+rVV10 force constants in VASP, 4 runs (99 to 101 atoms): 585 to 1,268 s each on 16 vCPUs (AMD EPYC, Intel Xeon).", "r²SCAN+rVV10 elastic constants in VASP, 6 runs (99 to 101 atoms): 713 to 2,138 s each on 16 vCPUs (AMD EPYC, Intel Xeon).", "HSE06 levels in VASP, 4 runs (99 to 101 atoms): 231 to 324 s each on 16 vCPUs (AMD EPYC).", "r²SCAN optical spectrum in VASP, 4 runs (99 to 101 atoms): 613 to 938 s each on 16 vCPUs (AMD EPYC, Intel Xeon)."]}